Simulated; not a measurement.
{"subject": "Diffusion of one Ag adatom at a close-packed step of Fe(110)", "series": ["Adatoms at a close-packed step of Fe(110), in which the adatom changes", "Ag adatoms at a close-packed step of metals' bcc (110) faces, in which the substrate's metal changes"], "substrate": "The cell has Fe₈₀ and one adatom, in 9.91 × 10.70 Å at 90°, and is 24.0 Å high. It was cut from the bcc crystal (a = 2.861 Å in RPBE), with close-packed rows along x, and its lowest 40 atoms are held. The slab is the vicinal (5 4 1) face, whose straight steps have no kinks and lie only four or five rows apart. In RPBE the slab's moments of over 0.3 μB are all parallel. The clean slab was relaxed in each semilocal method, also from one random shake, which found nothing lower by over 0.02 eV. No other reconstruction was tried, whatever the real face does.", "method": {"RPBE": "Plane-wave PAW in the DFT code, with a cutoff of 420 eV (the middle of a smooth one), 3 × 3 k-points centred on Γ, Gaussian smearing of 0.15 eV extrapolated to zero, and a dipole correction. Spin is collinear, with a free moment. Each site and saddle is converged to 0.03 eV/Å on DFT's own forces, and each saddle's DFT curvature along its path is negative or nearly zero, unless a doubt says otherwise. Forces had an SCF tolerance of 1e-6 eV an atom, which is looser than the default. Each energy had the default, and the program's search for lower electronic states. In a magnetic slab that search keeps the order of the slab's moments.", "r²SCAN+rVV10": "Converged in the same way at its own lattice constant (-0.2%), with a cutoff of 510 eV. Its points began at RPBE's, and it had no search of its own for other sites or paths.", "search": "The learned potential PET-OMat-S v1.0.0, corrected to this case's 35 RPBE points, proposed the structures. From 20 unlike places it found 4 sites and traced 5 paths between sites, and 2 exchanges with one surface atom, of which DFT followed the lowest if it came within about 0.6 eV of the hops. Every energy here is DFT's, but which sites a saddle joins, and the stability of each point in other directions, rest on that corrected potential.", "left_out": "The energies have no zero-point or thermal part, and no spin–orbit coupling. The cell is neutral, and the surface has no defects but those named."}, "known_errors": ["Against 5 measured barriers along steps, r²SCAN+rVV10's median error is 35% (0.27 eV), and against 10 measured Ehrlich–Schwoebel barriers it is 0.15 eV (120% of their mean size), with 0.68 eV the worst. PBEsol's are 39% and 136%, and RPBE's 30% and 98%. Always guessing the median measured value would err by 18% and 0.05 eV (44%), so both miss our marks. It was noticed afterwards that one measured descent probably counts from a trap at the step's brink. Counted so, r²SCAN+rVV10's median error falls to 0.10 eV (85%), which still misses. Real steps have kinks, at which descent can be easier. On flat faces, mostly of metals, r²SCAN+rVV10's barriers have a median error of 26% against 87 measurements, which misses our mark of 20%.", "Against 26 measured adsorption energies of metal atoms, nearly all on metals, r²SCAN+rVV10's median error is 26% (0.53 eV; always guessing the measured median gives 15%), and it binds too strongly in 21. That misses our mark of 10%.", "A harder search from other starts, begun on another potential, was made for 7 random cases of this sort (1 slower one had not ended, and may do worse). It changed none of 27 barriers by over 0.03 eV, and 1 more had a value in only one of the searches. Rearranged structures are only met by chance, and it met one over 0.1 eV below the usual search's lowest in none of those cases.", "In 4 random cases at steps, one more layer with a finer k-mesh and more vacuum changed barriers by a mean of 0.02 eV (4% of their mean size) and at most 0.05 eV, and adsorption energies by a mean of 0.01 eV (1% or less of their mean size) and at most 0.01 eV. It changed one case's Ehrlich–Schwoebel barriers by more, from +0.09 to -0.06 eV by a hop, and from -0.07 to -0.16 by exchange. Wider terraces weren't tried. "], "meanings": "An adsorption energy is from the clean slab and the free atom, and is negative where the atom binds. The terrace's hop runs along the step, between the first and second rows behind the edge's own. A barrier for descending counts from the lowest site at the brink, or from the terrace's if the brink has none. An Ehrlich–Schwoebel barrier is the descent's saddle less that of the terrace's hop. In an exchange the adatom takes the place of an atom of the edge, and pushes it out to the step's foot. Exchange on the terrace and along the foot isn't covered, though on some (100) faces it is the terrace's easier move.", "energies_eV": {"barrier for hopping on the terrace": {"RPBE": 0.144, "r²SCAN+rVV10": 0.201}, "barrier for hopping along the step's foot": {"RPBE": 0.143, "r²SCAN+rVV10": 0.183}, "barrier for descending by a hop": {"RPBE": 0.496, "r²SCAN+rVV10": 0.744}, "Ehrlich–Schwoebel barrier, by a hop": {"RPBE": 0.465, "r²SCAN+rVV10": 0.704}, "barrier for descending by exchange": {"RPBE": 0.474, "r²SCAN+rVV10": 0.485}, "Ehrlich–Schwoebel barrier, by exchange": {"RPBE": 0.444, "r²SCAN+rVV10": 0.445}, "energy at the step's foot, from the terrace": {"RPBE": -0.181, "r²SCAN+rVV10": -0.244}, "adsorption energy at the step's foot": {"RPBE": -2.424, "r²SCAN+rVV10": -3.38}}, "rates_per_second": {"about": "At 25, 100, 250 and 400 °C, for crossing one copy of that saddle from the site that its barrier counts from, by transition-state theory with no tunnelling or recrossing. Every method takes RPBE's prefactors, which treat the adatom alone, on a held slab, as a quantum harmonic oscillator. The prefactors haven't been checked against measurements, and an error of 0.1 eV in a barrier changes a rate 49-fold at 25 °C and 5.6-fold at 400 °C.", "hopping on the terrace": {"prefactor": "1.1e12, 1.1e12, 1.1e12, 1.1e12 (from vibrations of 1.0, 1.9 and 3.6 THz at the site, and 1.7 and 3.6 THz across the saddle)", "RPBE": "4.0e9, 1.2e10, 4.4e10, 9.0e10", "r²SCAN+rVV10": "4.3e8, 2.1e9, 1.2e10, 3.4e10"}, "hopping along the step's foot": {"prefactor": "1.2e12, 1.2e12, 1.2e12, 1.2e12 (from vibrations of 1.3, 2.5 and 3.3 THz at the site, and 2.8 and 3.4 THz across the saddle)", "RPBE": "4.6e9, 1.4e10, 5.1e10, 1.0e11", "r²SCAN+rVV10": "9.7e8, 4.1e9, 2.1e10, 5.2e10"}, "descending by a hop": {"prefactor": "1.1e12, 1.1e12, 1.1e12, 1.1e12 (from vibrations of 1.0, 1.9 and 3.5 THz at the site, and 1.6 and 3.4 THz across the saddle)", "RPBE": "4.7e3, 2.3e5, 1.9e7, 2.2e8", "r²SCAN+rVV10": "3.0e-1, 1.0e2, 7.8e4, 3.1e6"}, "descending by exchange": {"prefactor": "1.1e12, 1.1e12, 1.1e12, 1.1e12 (assumed to be that for hopping on the terrace, so these rates may be tenfold off or more)", "RPBE": "1.0e4, 4.3e5, 2.9e7, 3.0e8", "r²SCAN+rVV10": "6.8e3, 3.0e5, 2.3e7, 2.5e8"}}, "sites_and_saddles_in_RPBE": {"terrace site": {"nearest_neighbours_A": "1 Fe at 2.63, 1 Fe at 2.65, 1 Fe at 2.88, 1 Fe at 2.92", "distance_beyond_the_edge's_row_A": -3.53, "height_over_the_edge's_row_A": 2.2, "most_displaced_atom_of_the_slab": "Fe, by 0.09 Å", "adatom's_Bader_charge_e": -0.15, "adatom's_Hirshfeld_moment_muB_along_the_top_layer's": 0.06, "change_in_the_work_function_eV": -0.28, "atoms_around_the_adatom_A": "Ag 0.00 0.00 0.00; Fe 0.87 0.76 -2.36; Fe -0.84 -1.66 -1.88; Fe -1.62 0.70 -2.27; Fe 1.64 -1.57 -1.83; Fe 0.01 3.04 -2.69; Fe 3.32 0.72 -2.30; Fe -3.29 -1.61 -1.85; Fe 0.00 -0.80 -4.09; Fe 0.11 -3.90 -1.48"}, "saddle on the terrace": {"energy_over_the_terrace_site_eV": 0.144, "nearest_neighbours_A": "1 Fe at 2.59, 1 Fe at 2.62", "distance_beyond_the_edge's_row_A": -3.52, "height_over_the_edge's_row_A": 2.27, "most_displaced_atom_of_the_slab": "Fe, by 0.07 Å", "adatom's_Bader_charge_e": -0.12, "adatom's_Hirshfeld_moment_muB_along_the_top_layer's": 0.03, "change_in_the_work_function_eV": -0.28, "adatom's_rough_share_of_the_motion_along_the_path": 0.98, "atoms_around_the_adatom_A": "Ag 0.00 0.00 0.00; Fe -0.41 0.72 -2.46; Fe 0.45 -1.64 -1.98; Fe -2.01 -1.59 -1.88; Fe 2.06 0.71 -2.33; Fe -2.88 0.71 -2.36; Fe 2.92 -1.60 -1.92"}, "site at the brink": {"energy_over_the_terrace_site_eV": 0.113, "nearest_neighbours_A": "1 Fe at 2.62, 1 Fe at 2.67, 1 Fe at 2.85, 1 Fe at 2.97", "distance_beyond_the_edge's_row_A": -1.2, "height_over_the_edge's_row_A": 2.19, "most_displaced_atom_of_the_slab": "Fe, by 0.10 Å", "adatom's_Bader_charge_e": -0.17, "adatom's_Hirshfeld_moment_muB_along_the_top_layer's": 0.06, "change_in_the_work_function_eV": -0.23, "atoms_around_the_adatom_A": "Ag 0.00 0.00 0.00; Fe 0.87 0.74 -2.36; Fe -0.75 -1.69 -1.94; Fe -1.62 0.67 -2.25; Fe 1.73 -1.51 -1.88; Fe -3.20 -1.59 -1.91; Fe 0.00 3.01 -2.73; Fe 3.32 0.70 -2.29; Fe 0.00 -0.82 -4.10"}, "saddle of the descent by a hop": {"energy_over_the_terrace_site_eV": 0.609, "nearest_neighbours_A": "1 Fe at 2.62, 1 Fe at 2.63", "distance_beyond_the_edge's_row_A": 1.33, "height_over_the_edge's_row_A": 1.89, "most_displaced_atom_of_the_slab": "Fe, by 0.02 Å", "adatom's_Bader_charge_e": -0.15, "adatom's_Hirshfeld_moment_muB_along_the_top_layer's": 0.01, "change_in_the_work_function_eV": -0.14, "adatom's_rough_share_of_the_motion_along_the_path": 0.98, "atoms_around_the_adatom_A": "Ag 0.00 0.00 0.00; Fe 1.22 0.97 -2.11; Fe -1.25 0.96 -2.11; Fe 0.23 -0.58 -3.78; Fe 0.31 3.24 -2.48; Fe 3.70 0.95 -2.10; Fe -3.72 0.94 -2.10"}, "saddle of the descent by exchange": {"energy_over_the_terrace_site_eV": 0.588, "nearest_neighbours_A": "1 Fe at 2.67, 1 Fe at 2.68, 1 Fe at 2.76, 1 Fe at 2.87, 1 Fe at 3.09", "distance_beyond_the_edge's_row_A": -0.66, "height_over_the_edge's_row_A": 1.76, "most_displaced_atom_of_the_slab": "Fe, by 1.32 Å, with its neighbours 1 Fe at 2.31, 1 Fe at 2.37, 1 Fe at 2.62, 1 Ag at 2.67, 1 Fe at 2.75 Å", "adatom's_Bader_charge_e": -0.26, "adatom's_Hirshfeld_moment_muB_along_the_top_layer's": 0.09, "change_in_the_work_function_eV": -0.13, "adatom's_rough_share_of_the_motion_along_the_path": 0.26, "atoms_around_the_adatom_A": "Ag 0.00 0.00 0.00; Fe -0.05 -2.27 -1.40; Fe -1.16 1.31 -2.03; Fe 1.35 1.37 -1.98; Fe 2.19 -0.94 -1.59; Fe -2.46 -0.96 -1.60; Fe 0.44 -0.24 -3.67"}, "site at the step's foot": {"energy_over_the_terrace_site_eV": -0.181, "nearest_neighbours_A": "1 Fe at 2.68, 1 Fe at 2.70, 1 Fe at 2.75, 1 Fe at 2.82, 1 Fe at 2.95, 1 Fe at 3.17", "distance_beyond_the_edge's_row_A": 2.51, "height_over_the_edge's_row_A": 0.29, "most_displaced_atom_of_the_slab": "Fe, by 0.09 Å", "adatom's_Bader_charge_e": -0.18, "adatom's_Hirshfeld_moment_muB_along_the_top_layer's": 0.09, "change_in_the_work_function_eV": -0.11, "atoms_around_the_adatom_A": "Ag 0.00 0.00 0.00; Fe 0.59 0.90 -2.46; Fe -1.05 -1.45 -2.02; Fe -0.92 2.49 -0.73; Fe 1.44 -1.40 -1.98; Fe 1.54 2.40 -0.74; Fe -1.90 0.87 -2.39; Fe 3.05 0.88 -2.43; Fe -0.20 -3.70 -1.56"}, "saddle along the step's foot": {"energy_over_the_terrace_site_eV": -0.038, "nearest_neighbours_A": "1 Fe at 2.60, 1 Fe at 2.67, 1 Fe at 2.74, 1 Fe at 3.12", "distance_beyond_the_edge's_row_A": 2.52, "height_over_the_edge's_row_A": 0.34, "most_displaced_atom_of_the_slab": "Fe, by 0.13 Å", "adatom's_Bader_charge_e": -0.14, "adatom's_Hirshfeld_moment_muB_along_the_top_layer's": 0.08, "change_in_the_work_function_eV": -0.13, "adatom's_rough_share_of_the_motion_along_the_path": 0.97, "atoms_around_the_adatom_A": "Ag 0.00 0.00 0.00; Fe 0.11 -1.46 -2.15; Fe 0.24 2.53 -0.81; Fe -0.77 0.88 -2.47; Fe 1.70 0.88 -2.46; Fe -2.23 2.39 -0.79; Fe -2.35 -1.38 -2.00; Fe 2.58 -1.40 -2.00; Fe 2.71 2.41 -0.78; Fe 0.95 -3.70 -1.63; Fe -3.25 0.89 -2.49"}}, "clean_surface": {"work_function_eV": {"RPBE": 4.31, "r²SCAN+rVV10": 4.61}, "largest_Hirshfeld_moment_of_an_atom_muB": {"RPBE": 3.01, "r²SCAN+rVV10": 3.13}}, "free_atom": {"moment_muB": {"RPBE": 1.0, "r²SCAN+rVV10": 1.0}}, "run_times": ["r²SCAN+rVV10 relaxation of a bulk metal in the DFT code (1 atoms): 10 s on 8 vCPUs (AMD EPYC).", "r²SCAN+rVV10 relaxation of a clean slab (80 atoms): 50 s on one H100.", "RPBE relaxation of a bulk metal in the DFT code (1 atoms): 7 s on 8 vCPUs (AMD EPYC).", "RPBE relaxation of a clean slab, 2 runs (80 atoms): 13 to 34 s each on one H100.", "search for sites and paths on the learned potential PET-OMat-S v1.0.0 (81 atoms): 175 s on 8 vCPUs (AMD EPYC).", "RPBE single points that steer the search in the DFT code, 10 runs (81 atoms): 14 to 22 s each on one H100.", "search for sites and paths on the learned potential PET-OMat-S v1.0.0, corrected to the DFT points so far, 3 runs (81 atoms): 198 to 487 s each on 8 vCPUs (AMD EPYC, Intel Xeon).", "RPBE points that settle a minimum, and its search for lower states, in the DFT code, 3 runs (81 atoms): 33 to 39 s each on one H100.", "RPBE points that settle a saddle, and its search for lower states, in the DFT code, 4 runs (81 atoms): 34 to 42 s each on one H100.", "RPBE single point of a clean slab, with the search for lower states, in the DFT code (80 atoms): 22 s on one H100.", "RPBE states of a free atom in the DFT code (1 atoms): 10 s on 8 vCPUs (AMD EPYC).", "RPBE single points for the adatom's vibrations in the DFT code, 6 runs (81 atoms): 29 to 34 s each on one H100.", "r²SCAN+rVV10 single point of a clean slab, with the search for lower states, in the DFT code (80 atoms): 30 s on one H100.", "r²SCAN+rVV10 states of a free atom in the DFT code (1 atoms): 31 s on 8 vCPUs (AMD EPYC).", "r²SCAN+rVV10 points that settle a minimum, and its search for lower states, in the DFT code, 3 runs (81 atoms): 40 to 50 s each on one H100.", "r²SCAN+rVV10 points that settle a saddle, and its search for lower states, in the DFT code, 4 runs (81 atoms): 53 to 86 s each on one H100."]}